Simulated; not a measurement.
{"formula": "YSc12Zr5", "space_group": "C2/m", "property": "Bader charges", "method": {"name": "r²SCAN, with Bader's analysis of the density", "program": "our DFT code", "known_error": "In our tests on over 100 crystals, our DFT code's and VASP's mean charges of an element differed by 0.01 e in the median, and by about 0.3 e at most, in perchlorates, where our DFT code's match a calculation with all the electrons."}, "notes": ["Sites are numbered by element in the order of the structure's list, and are given only where an element's atoms differ by 0.05 e or more.", "A Bader charge is not an oxidation state: in a salt it's usually smaller, and in an alloy it also counts how the atoms share the space.", "Our own script averages the atoms' charges, and gives any maximum of the density on a bond between two like atoms of a non-metal or metalloid to those atoms.", "Electrons between the atoms, as in an electride, count as an atom's unless the density has a maximum there."], "caution": "The crystal's structure or ground state is in some doubt; see the notes after the results.", "values": {"mean_charges_e": {"Y": 0.79, "Sc": 0.53, "Zr": -1.4}, "charges_of_unlike_sites_e": {"Sc1": 0.75, "Sc2": 0.32, "Sc3": 0.31, "Sc4": 0.75, "Zr1": -1.26, "Zr2": -1.61, "Zr3": -1.26}, "mean_basin_volumes_Å3": {"Y": 21.1, "Sc": 20.5, "Zr": 35.9}, "electrons_outside_the_atoms_per_formula_unit": 0.15}, "structure": {"cell": {"a": 5.687, "b": 9.851, "c": 16.09, "beta": 96.77}, "sites": [["Y", "2a", 0, 0, 0], ["Sc", "4i", 0.2206, 0, 0.6601], ["Sc", "4i", 0.396, 0, 0.1678], ["Sc", "8j", 0.1139, 0.17, 0.8322], ["Sc", "8j", 0.2198, 0.333, 0.6602], ["Zr", "2d", 0, 0.5, 0.5], ["Zr", "4g", 0, 0.3334, 0], ["Zr", "4h", 0, 0.1668, 0.5]], "relaxed_in": "r²SCAN", "starting_structure": "a calculated one from the Alexandria database"}, "ground_state": {"method": "r²SCAN", "program": "our DFT code", "energy_above_hull_meV_per_atom": 66, "magnetic_order": "ferrimagnetic", "kind_of_order_is_decided_in_this_method": false}, "notes_on_the_results": {"notes": ["The density has maxima away from the nuclei, whose 0.15 electrons per formula unit belong to no atom.", "The remaining notes are on the crystal's structure and ground state.", "The magnetic order is undecided, since the lowest states are too close to rank with confidence. DFT often gives a metal weak moments that the real one lacks, so this one's may not be real.", "In its magnetic order, a distortion shifts atoms by up to 0.01 Å, which is averaged out in the structure that is given."]}, "run_times": {"this_property": ["Our DFT code, r²SCAN single point with Bader charges (18 atoms, 225 k-points, spin-polarised): 4.2 min on 16 vCPUs (AMD EPYC)."]}}